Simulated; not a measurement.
{"formula": "Ni5CuAl6", "space_group": "Cmmm", "property": "orbital make-up of the electronic states", "method": {"name": "r²SCAN, with Löwdin's projections of the states", "program": "our DFT code", "known_error": "In our tests on 61 crystals, our DFT code and VASP agreed within 0.05 eV on a centre and 1 point on a share nine times in ten, but another choice of orbitals often changes a share by 10 to 60% of itself, and typically moves a centre by 0.1 eV, or by 0.3 for an early metal's d and 0.7 for a metal's p."}, "notes": ["Our DFT code projects the states on free atoms' orbitals, made orthogonal by Löwdin's method, and our own script averages over energy, so counts and shares are approximate.", "A shell's centre is the mean energy of the middle 80% of its filled states, over all its element's atoms, and its marks are the means around their 10% and 90% points. Its count includes its share of the bonds, so a formally empty shell has one too.", "Energies are from the Fermi level, and states are counted down to −12 eV, or −17 for Al 3p. A shell may have gaps between its marks, so its centre is a mean and needn't be a level. Weight in a distant band can pull a mark far out, and the centre too.", "Densities of states are of both spins, and are converged to about 5%, except beside narrow peaks and in dips. Those at the Fermi level are averaged over about 0.1 eV, so beside a steep edge they take in its tail.", "The rest of the states lies in shells that aren't named, such as most elements' outer s, or in no orbital, as between the atoms. Most metals' empty p shells aren't projected on, so their neighbours' counts and shares take in part of that weight."], "values": {"filled_shells": {"Ni 3d": {"electrons_per_atom": 9.0, "centre_eV": -2.39, "lower_mark_eV": -4.0, "upper_mark_eV": -1.1}, "Cu 3d": {"electrons_per_atom": 9.7, "centre_eV": -4.23, "lower_mark_eV": -5.4, "upper_mark_eV": -2.8}, "Al 3p": {"electrons_per_atom": 2.4, "centre_eV": -4.58, "lower_mark_eV": -8.6, "upper_mark_eV": -1.2}}, "states_at_the_fermi_level_per_eV_per_atom": 0.33, "mean_states_per_eV_per_atom_in_ranges_from_the_fermi_level": {"−1.5 to 0 eV": 0.48, "−0.3 to 0 eV": 0.38, "0 to 0.3 eV": 0.29, "0 to 1.5 eV": 0.22}, "shares_at_the_fermi_level_percent": {"Ni 3d": 50, "Al 3p": 34, "Cu 3d": 2, "the rest": 15}, "states_at_the_fermi_level_per_eV_per_atom_of_its_element": {"Ni 3d": 0.4, "Cu 3d": 0.072, "Al 3p": 0.22}}, "structure": {"cell": {"a": 4.066, "b": 12.213, "c": 5.754}, "sites": [["Ni", "2a", 0, 0, 0], ["Ni", "4i", 0, 0.3345, 0], ["Ni", "4j", 0, 0.3325, 0.5], ["Cu", "2d", 0, 0, 0.5], ["Al", "4l", 0, 0.5, 0.2458], ["Al", "8n", 0, 0.1686, 0.2473]], "relaxed_in": "r²SCAN", "starting_structure": "a calculated one from the Alexandria database"}, "ground_state": {"method": "r²SCAN", "program": "our DFT code", "energy_above_hull_meV_per_atom": 6, "magnetic_order": "none"}, "notes_on_the_results": {"notes": ["Within 1.5 eV of the Fermi level the density of states, per eV and atom and averaged over about 0.1 eV, is highest (0.76) at −0.65 eV. It stays above half of that from −1.13 to −0.12 eV. Within 1.5 eV of the Fermi level it is lowest (0.15) at +1.25 eV."]}, "run_times": {"this_property": ["Our DFT code, r²SCAN single point with density of states (12 atoms, 486 k-points, 3,468-point k-mesh for the density of states): 33 s on 16 vCPUs (AMD EPYC)."]}}